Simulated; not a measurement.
{"formula": "MnFe2Pd6", "space_group": "C2/m", "property": "plasma frequency and Fermi velocity", "method": {"name": "r²SCAN", "program": "The DFT code and BoltzTraP2 26.3.1", "known_error": "In our tests on 28 metals, its plasma frequencies missed the measured ones by 13% in the median and were mostly too high, most of all in the magnets Fe and FeSn, at 1.7 and 2.6 times the measured."}, "notes": ["BoltzTraP2 interpolated the bands from 3682 irreducible k-points. The sums over the Fermi surface are at 300 K, without spin–orbit coupling. The plasma frequency is Drude's, unscreened. All electrons are taken to have one mean free path λ, which isn't calculated. Correlations that make electrons heavier are left out.", "These are the figures of the magnetic order that is given, and can change much with that order.", "The remaining notes are on the crystal's structure and ground state.", "r²SCAN puts the magnetic metals Cr, Fe and Co too low in energy beside many of their compounds, so one that has been made can seem unstable, most of all where that element is among its competing phases.", "r²SCAN can give a metal moments that are too large, or that the real one lacks, and can choose the wrong order."], "caution": "The crystal's structure or ground state is in some doubt; see the notes after the results.", "structure": {"cell": {"a": 8.455, "b": 3.935, "c": 8.092, "beta": 104.18}, "sites": [["Mn", "2a", 0, 0, 0], ["Fe", "4i", 0.3143, 0, 0.7611], ["Pd", "4i", 0.0071, 0, 0.3199], ["Pd", "4i", 0.3354, 0, 0.4421], ["Pd", "4i", 0.3393, 0, 0.1021]], "relaxed_in": "r²SCAN", "starting_structure": "a calculated one from the Alexandria database"}, "values": {"plasma_frequency_eV": 4.72, "rms_fermi_velocity_1e5_m_per_s": 4.58, "resistivity_times_mean_free_path_1e-16_ohm_m2": 14.6, "lowest_plasma_frequency_eV": 4.14, "highest_plasma_frequency_eV": 5.28, "resistivity_times_mean_free_path_along_best_axis_1e-16_ohm_m2": 11.9, "resistivity_times_mean_free_path_along_worst_axis_1e-16_ohm_m2": 16.5, "spin_polarisation_of_current_percent": 71}, "ground_state": {"method": "r²SCAN", "program": "dft", "energy_above_hull_meV_per_atom": 46, "magnetic_order": "ferromagnetic", "kind_of_order_is_decided_in_this_method": false}, "notes_on_the_results": {"notes": ["The plasma frequency is 5.28 eV at 15° from [10−1], 4.66 at 13° from [101] and 4.14 along b, with a root mean square of 4.72.", "The resistivity times λ is 11.9 × 10⁻¹⁶ Ω m² at 9° from c, 16.3 along b and 16.5 at 9° from the normal to the bc plane, with a harmonic mean of 14.6.", "The mean plasma frequency is 4.36 eV for the majority spin and 1.80 eV for the minority spin, which add in squares. In these sums the two spins have 0.11 and 0.48 states per eV and atom, with root-mean-square velocities of 9.73 and 1.94 × 10⁵ m/s. With one relaxation time, the current's spin polarisation is 71%, in favour of the majority spin.", "The remaining notes are on the crystal's structure and ground state.", "The magnetic order is undecided, since the lowest states are too close to rank with confidence."]}, "run_times": {"this_property": ["r²SCAN single point with band energies, 18 runs (9 atoms, 675 k-points, spin-polarised): from 29 s (bands at 410 k-points) to 50 s (bands at 320 k-points) on 16 vCPUs (AMD EPYC), summing to 11 min.", "BoltzTraP2, band interpolation and Boltzmann transport, 3 runs (9 atoms): from 20 s (11 bands, 164 irreducible k-points) to 38 s (12 bands, 1,214 irreducible k-points) on 4 vCPUs (AMD EPYC), summing to 82 s.", "BoltzTraP2, band interpolation and Boltzmann transport (9 atoms, 13 bands, 3,682 irreducible k-points): 69 s on 32 vCPUs (AMD EPYC).", "Together these used 3.7 vCPU-hours."]}}